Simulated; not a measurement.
{"formula": "TiO2", "space_group": "I4_1/amd", "property": "point defect", "of": {"defect": "interstitial Fe"}, "method": {"name": "r²SCAN supercell at one k-point, searched from several starting structures in PBEsol, relaxed in VASP, given its energies by single points in our DFT code, corrected for its size, and set against HSE06's band edges, with VASP's changes of energy in a larger supercell of 144 atoms", "program": "VASP 6.6.1 for the supercells' structures, with our DFT code for their energies, our DFT code for the band edges and the permittivity, and pydefect 0.10.1 for the correction", "known_error": "Twenty-nine levels of Ti to Cu, nearly all in tetrahedral semiconductors, were 0.2 eV from measured ones on average, but both in gaps of over 3.5 eV were 0.8 too high; formation energies were 0.5 eV off for Schottky and Frenkel pairs, nearly all in halides, and a like calculation of neutral oxygen vacancies was 0.8 eV off; those tests had no larger supercell. All those tests but the oxygen vacancies' had VASP's energies for the supercells, and not our DFT code's. The cells weren't relaxed again in our DFT code, which would usually change the energies only slightly. A capture's relaxation and emission peak are more sensitive to that."}, "notes": ["Charges from +4 to 0 were calculated, in a supercell of 72 atoms whose images lie 9.6 Å apart. There, at one mean-value k-point, away from Γ, VASP relaxed 31 defect structures with PBEsol, and then, with r²SCAN, the best at each charge that the defect held. A relaxation stops, often at its first step in the second functional, once it is predicted to gain under 4 meV more in the first or 8 meV in the second, and that gain is counted. One that runs out of steps may have up to 50 meV left. The size correction (after Kumagai and Oba) uses a static permittivity of 27 to 57 by axis.", "The remaining notes are on the crystal's structure and ground state.", "The gap in r²SCAN is typically 20 to 30% too narrow, by our tests."], "caution": "Some of these results are doubtful; see the notes after them.", "values": {"host_band_gap_eV": 3.64, "stable_charges": [4, 3, 2, 1, 0], "further_charges_may_be_stable": true, "transition_levels": [{"charges": "+4/+3", "above_valence_band_eV": 1.88, "below_conduction_band_eV": 1.76}, {"charges": "+3/+2", "above_valence_band_eV": 2.66, "below_conduction_band_eV": 0.98}, {"charges": "+2/+1", "above_valence_band_eV": 3.18, "below_conduction_band_eV": 0.46}, {"charges": "+1/0", "above_valence_band_eV": null, "below_conduction_band_eV": null}], "formation_energy_with_fermi_level_at_valence_band_top_eV": {"+4": -9.8, "+3": -7.92, "+2": -5.26, "+1": -2.08, "0": null}, "formation_energy_with_fermi_level_in_mid_gap_eV": null, "growth_for_these_energies": {"favours_the_defect": "most", "chemical_potentials_from_elements_at_0_K_eV": {"Fe": 0.0}, "in_equilibrium_with": ["elemental Fe"]}, "unpaired_electrons": {"+4": 4, "+3": 5, "+2": 4, "+1": 3}, "capture_of_a_carrier": {"charge_before": 3, "captures": "hole", "zero_phonon_line_eV": 1.88, "relaxation_energy_eV": 1.06, "mean_phonon_energy_meV": 65, "huang_rhys_factor": 16.3, "classical_barrier_to_nonradiative_capture_eV": 0.16, "emission_peak_if_radiative_eV": 0.82, "emission_width_at_300_K_eV": 0.67}}, "structure": {"origin_choice": 2, "cell": {"a": 3.778, "c": 9.583}, "sites": [["Ti", "4a", 0, 0.75, 0.125], ["O", "8e", 0, 0.25, 0.0823]], "relaxed_in": "r²SCAN", "starting_structure": "a measured one from the Crystallography Open Database"}, "ground_state": {"method": "r²SCAN", "program": "our DFT code", "energy_above_hull_meV_per_atom": 0, "magnetic_order": "none"}, "notes_on_the_results": {"notes": ["Aligned by the mean electrostatic potential, HSE06's valence-band top lies 0.63 eV below r²SCAN's, and its conduction-band bottom 0.49 eV above r²SCAN's, whose gap is 2.51 eV with the supercell's settings. Unless it is said below, a deep level stays put while those edges move, so its depth changes by that edge's shift.", "The formation energies and levels are from single points in our DFT code with r²SCAN, at the same k-point, on the structures that VASP relaxed: the perfect cell's and the defect's at charges of +4, +3, +2, +1 and 0. The elements' energies are our DFT code's too, as the chemical potentials are. The structures, the spins, the orbitals that decide which states count, the band masses, the changes in the larger supercell and the relaxation that follows a capture are VASP's. So are r²SCAN's own gap and band edges above, and the energy by which the perfect crystal traps a carrier, which therefore compares only roughly with the energies here.", "With r²SCAN, VASP also relaxed the states that are stable or nearly so in a larger supercell, of 144 atoms whose images lie 12.2 Å apart, and corrected them likewise. That changed their energies by +0.11 eV at +4, +0.03 eV at +3, +0.02 eV at +2 and −0.04 eV at +1. The results include those changes, while the structures, the relaxation that follows a capture and any other state's energy are the first cell's. Counting from the valence-band top, the first cell alone gave (+4/+3) at 1.96 eV; (+3/+2) at 2.67 eV; (+2/+1) at 3.24 eV; (+1/0) not settled. A still larger cell might move the formation energy by up to as much again, either way.", "The level (+1/0) isn't given: a further electron may well be held like the one before it, but this method can't show how deeply. It isn't known whether the defect can turn negative.", "At a charge of +2, with four unpaired electrons and 83% of the atoms' spin on one Fe, it has 5 O at 1.96 to 2.03 Å. At a charge of +1, with three unpaired electrons and 75% of the atoms' spin on one Fe, it has 5 O at 2.00 to 2.06 Å. At a charge of +3, with five unpaired electrons and 82% of the atoms' spin on one Fe, it has 5 O at 1.91 to 1.96 Å. At a charge of +4, with four unpaired electrons and 84% of the atoms' spin on one Fe, it has 5 O at 1.80 to 1.90 Å.", "At a charge of +3 the defect can capture a hole from the valence-band top, which frees 1.88 eV. The atoms then move, by 1.9 amu^½ Å in mass-weighted distance, and give 1.06 eV to phonons, so the emission peaks at 0.82 eV. Of that relaxation, 0.36 eV is the correction for the cell's size, mostly for the ions' polarisation beyond it. The motion and its forces are only those within the cell. By the forces that set off that motion, the phonons' mean energy is 65 meV, and so the Huang–Rhys factor is 16. That makes the band 0.62 eV wide at half its height in the cold, and 0.67 eV at 300 K. The two states' parabolas cross 0.16 eV up, which is the classical barrier to capture without light. Any error in HSE06's gap passes into these energies. Stiff modes rule the phonons' mean energy, so the Huang–Rhys factor is a lower bound. This isn't the light of a transition within Fe's own d or f shells, which wasn't calculated. The hole is taken from its band's edge, though by this method it first traps itself in this crystal, by 0.35 eV, which would lower the zero-phonon line by as much. In our tests in GaN, this method's emission peaks were 0.15 to 0.9 eV too low.", "Where Fe has a partly filled d or f shell, its levels are less sure, since r²SCAN misplaces such a shell. At a charge of 0 a state with two unpaired electrons lay lowest in PBEsol, but had some of its charge in a band. So the one that was kept, with no unpaired electrons, may be an excited state, and that charge more stable than it seems.", "These further numbers aren't settled. By r²SCAN's own states, at +4, +3, +2, +1 and 0, (+1/0) lies 1.37 eV inside the conduction band.", "These numbers aren't settled, and are only for information. With the Fermi level at the valence-band top, the formation energy came out at 1.55 eV or less at a charge of 0. A bound isn't a run's energy, but that of the next charge with a weakly bound carrier added. In mid-gap the formation energy came out at −2.52 eV.", "With the Fermi level less than 2.64 eV above the valence-band top its energy is below zero, so it would form until it had pushed the Fermi level back.", "No charge more positive than +4 was calculated, though it may reach one, so a level may be missing, and the formation energy too high. Only its likeliest places were calculated, so a lower one may have been missed. Only the nearest neighbours are listed, so longer bonds may be left out. In such a compound of Ti, HSE06's gap may be too wide as well as too narrow, and the levels' depths err with it. The edges' error also passes into the formation energies of charged states, and of those with a shallow or localised carrier."]}, "run_times": {"this_property": ["Our DFT code, r²SCAN single point, 7 runs: from 3 s (6 atoms, 147 k-points) to 55 s (73 atoms, 1 k-point, spin-polarised, charged cell) on 4 vCPUs, summing to 4.5 min.", "Our DFT code, HSE06 single point with band energies (6 atoms, 147 k-points, bands at 5 k-points): 23 s on 16 vCPUs (AMD EPYC).", "Our DFT code, r²SCAN single point with band energies (6 atoms, 243 k-points, bands at 4 k-points): 7 s on 4 vCPUs (AMD EPYC).", "Our DFT code, r²SCAN DFPT Γ-point phonons, permittivity and Born charges with their ground state (6 atoms, 200 k-points, further k-points of its own for the field's response): 23 s on 4 vCPUs (Intel Xeon).", "pydefect, finite-size charge corrections, 40 runs: 2 to 4 s each on 4 vCPUs (AMD EPYC), summing to 86 s.", "Its runs, timed or not, include those on the perfect crystal, and any on an element, but not those behind its hull of competing phases."]}}